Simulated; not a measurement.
{"formula": "NiO2", "space_group": "P-3m1", "property": "point defect", "of": {"defect": "Cl on O's site"}, "method": {"name": "DD-RSH-CAM supercell at one k-point, with the atoms held where r²SCAN+rVV10 left them after a search in PBEsol, and corrected for its size", "program": "VASP 6.6.1, with our DFT code for the band gap and the permittivities, and pydefect 0.10.1 for the correction", "known_error": "Seventeen donors' levels were 0.19 eV from measured ones on average, but the six deeper than 0.1 eV were 0.4 off and the worst 1.7."}, "notes": ["Charges from +1 to −1 were calculated, in a supercell of 72 atoms whose images lie 9.6 Å apart. There, at one mean-value k-point, away from Γ, VASP relaxed eight defect structures with PBEsol, and then, with r²SCAN+rVV10, the best at each charge that the defect held. A relaxation stops, often at its first step in the second functional, once it is predicted to gain under 4 meV more in the first or 8 meV in the second, and that gain is counted. One that runs out of steps may have up to 50 meV left. The size correction (after Kumagai and Oba) uses a static permittivity of 4.5 to 17.9 by axis.", "VASP then ran DD-RSH-CAM on three of the defect's structures and on the perfect cell, with the atoms held. Those are the states that were stable in r²SCAN or might become so, and the hybrid hasn't tested any other charge. The valence-band top is the perfect cell's highest level, moved by r²SCAN's step from its k-point to the true top, and the gap of 2.9 eV is DD-RSH-CAM's by our DFT code. DD-RSH-CAM's share of exact exchange falls from 100% at short range to 10% at long range, which is the inverse of the crystal's electronic permittivity, and is half way between at 0.3 Å. Where a band edge is made of d levels whose shell isn't full, DD-RSH-CAM's gap can be far too wide: by 1 to 3 eV in the monoxides from MnO to NiO (Liu et al., 2020, J. Phys.: Condens. Matter 32, 015502). In our tests it is 0.7 eV too wide in TiO₂, whose shell is empty, and in LiCoO₂, whose cobalt has no moment, it is 6.5 eV where HSE06 gives 4.2.", "The host's Ni may turn high-spin beside a defect, which wasn't sought, so lower states may have been missed.", "The remaining notes are on the crystal's structure and ground state.", "The gap in r²SCAN+rVV10 is typically 20 to 30% too narrow, by our tests."], "caution": "Some of these results are doubtful; see the notes after them.", "structure": {"cell": {"a": 2.772, "c": 4.335}, "sites": [["Ni", "1a", 0, 0, 0], ["O", "2d", "1/3", "2/3", 0.2168]], "relaxed_in": "r²SCAN+rVV10", "starting_structure": "a guess, made by putting other elements into another crystal's structure, and relaxing or resizing it with learned potentials"}, "values": {"stable_charges": null, "transition_levels": null}, "ground_state": {"method": "r²SCAN+rVV10", "program": "our DFT code", "energy_above_hull_meV_per_atom": 19, "magnetic_order": "none"}, "notes_on_the_results": {"notes": ["Its levels in DD-RSH-CAM aren't settled, since not every run finished soundly.", "Counting from the valence-band top, the study from r²SCAN+rVV10's energies, in HSE06's gap of 2.5 eV, has (+1/0) at 1.67 eV; (0/−1) at 2.09 eV. That puts (+1/0) 0.81 eV and (0/−1) 0.39 eV below HSE06's conduction-band bottom.", "These further numbers aren't settled. By DD-RSH-CAM's own states, at +1 and −1, the charge is −1 throughout the gap.", "The remaining notes are on the crystal's structure and ground state.", "The crystal's relaxation began in space group C2/m with 3 atoms in the primitive cell, and ended within 0.03 Å of the higher symmetry of space group P-3m1."]}, "run_times": {"this_property": ["Our DFT code, r²SCAN DFPT permittivity and Born charges with their ground state (3 atoms, 726 k-points, 864-point k-mesh for the field's response in a reduced basis, 2,048-point k-mesh for the sum of the electric susceptibility): 34 s on 16 vCPUs (AMD EPYC).", "Our DFT code, RPA@r²SCAN dielectric matrix at one q-point with its ground state (3 atoms, 18 k-points, 259 empty bands, 150 eV screening cutoff): 3 s on 4 vCPUs (AMD EPYC).", "Our DFT code, DD-RSH-CAM single point (3 atoms, 600 k-points): 18 s on 16 vCPUs (AMD EPYC).", "Our DFT code, DD-RSH-CAM's screened stand-in single point with band energies (3 atoms, 600 k-points, bands at 7 k-points): 20 s on 16 vCPUs (AMD EPYC).", "Our DFT code, r²SCAN single point, 2 runs (3 atoms): 4 s (288 k-points) and 8 s (1,296 k-points) on 4 vCPUs (AMD EPYC).", "Our DFT code, r²SCAN single point with band energies, 4 runs (3 atoms): from 4 s (288 k-points, bands at 54 k-points) to 8 s (288 k-points, bands at 518 k-points) on 4 vCPUs (AMD EPYC), summing to 23 s.", "Our DFT code, HSE06 single point with band energies (3 atoms, 600 k-points, bands at 7 k-points): 34 s on 16 vCPUs (AMD EPYC).", "Our DFT code, r²SCAN DFPT Γ-point phonons, permittivity and Born charges with their ground state (3 atoms, 726 k-points, 864-point k-mesh for the field's response in a reduced basis, 2,048-point k-mesh for the sum of the electric susceptibility): 57 s on 16 vCPUs (AMD EPYC).", "pydefect, finite-size charge corrections, 10 runs: 2 to 3 s each on 4 vCPUs, summing to 22 s.", "Its runs, timed or not, include those on the perfect crystal, and the semilocal search for the defect's structures."]}}